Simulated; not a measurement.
{"step": "MoOBr* → MoO* + Br*", "face": "Mo(111)", "about": "Part of a network of reactions for the thermal atomic layer deposition of Mo on itself. The slab was cut from the crystal at rev-vdW-DF2's lattice (a = 3.149 Å), and is 9.7 Å thick, with its lowest 50% of atoms held. In rev-vdW-DF2 its surface energy is 8% above that of the lowest face that was tried, (110). In rev-vdW-DF2's tests of this slab with Cl, CO and an adatom, a finer k-mesh than the energies' moved an energy of adsorption by up to 0.03 eV (1.5%), a wider cell (where the site was the same) by 0.010 eV (0.6%), and more held layers by 0.06 eV (3.7%), where the percentages are of those energies' mean size.", "method": "Plane-wave PAW DFT in our DFT code. rev-vdW-DF2 made the structures and vibrations, from starts that learned potentials proposed, and r²SCAN+rVV10, optB88-vdW and RPBE are single points on those structures. optB88-vdW is close kin to rev-vdW-DF2, so their agreement shows little, and RPBE has no dispersion, so it binds large fragments too weakly. A star marks what is adsorbed. Each fragment is alone in its cell on a clean face, where a film that grows is crowded and rough. Energies are electronic, with no zero-point energy unless they say so. The slab is Mo84, with its lowest 42 atoms held, in a cell of 1.20 nm² by 25 Å, with a dipole correction. Its k-mesh is 2×2 shifted for structures and 3×3 shifted for energies, which are extrapolated from a Gaussian smearing of 0.2 eV. Each energy had a search for lower electronic states. rev-vdW-DF2's also tested for a magnet, and the other methods have spin only where it found one. Wavenumbers are with the slab held still, so by the reduced mass the stretch of a bond to one of its atoms is too low, by up to about half where that atom is much the lighter. Reactants and products are each at their lowest found, and apart, from runs that aren't among those timed here. Atoms count as bonded within 1.22 times the sum of their covalent radii plus 0.1 Å, and hollows of different stacking aren't told apart.", "search": "The learned potential PET-MAD began 18 scans and 40 guesses with the bonds half made, and refined the lowest, which it also tried at 24 other places. Another learned potential climbed from 32 copies of the lowest tops. DFT tried 4 of the lowest paths, and a lower one may exist. Moves between sites and conformers are taken to be faster than the step. One calculator jumped between all these structures, which is the likely cause of any warning on its trajectory's energy.", "known_errors": ["Against 15 barriers of small molecules on Ru, Rh, Ir and NiAl, derived from measurements (three are those of functionals that match molecular beams, one of them RPBE), the mean absolute error was 0.41 eV (46% of the mean size) in rev-vdW-DF2, 0.50 (55%) in r²SCAN+rVV10, 0.35 (39%) in optB88-vdW and 0.16 (18%) in RPBE. On average rev-vdW-DF2 put the 7 from the gas 0.56 eV (77%) too low, the 5 splittings on the surface 0.29 eV (31%) too low and the 3 recombinations 0.28 eV (22%) too high. In rev-vdW-DF2, 29 differences between them of over 0.2 eV (0.87 on average) were 58% off, and 86% had the right sign. So rev-vdW-DF2 missed our pass mark (0.2 eV and 25%, with differences under 50% off and 85% right in sign). RPBE met it. Trends between faces are barely tested. No measured case had a halogen, a precursor or a large ligand, or was on Mo or a silicide.", "In all 26 whole reactions that were checked against tabulated enthalpies (of metal halides, carbonyls and RuO₄), all four methods put the way from the gaseous precursor to the film too far uphill, by a mean 1.6 to 1.9 eV a molecule (47% to 57% of the mean size). Their spread doesn't show this error, and how it's shared among the steps is unknown.", "A random 162 steps were searched again on PET-MAD alone, about three times as hard and from another seed. In rev-vdW-DF2 its top was over 0.1 eV lower (about 14% of a typical barrier) in 24, and that much higher in 11. Only 10 of the lower ones were converged saddles that lead to the products, and those were at most 0.5 eV lower.", "As a test of the program alone, VASP made r²SCAN+rVV10 single points on the same structures for 1099 steps of smaller fragments without spin. Its barriers differed from our DFT code's by a mean 0.004 eV (0.6% of their mean size), and by at most 0.03."], "outcome": "The top is a saddle that was converged on DFT's forces, with a negative curvature along its mode. DFT relaxations from its two sides gave the structures before and after it. Those could stop at 0.05 eV/Å, so either may be a shelf and no true minimum. The Mo–Br distance is already 3.41 Å in the minimum before this saddle, which is past what counts as a bond. DFT also followed that first stretch, and its top lies 0.09 eV lower in rev-vdW-DF2.", "top_above_the_reactants_eV": {"rev-vdW-DF2": 0.38, "r²SCAN+rVV10": 0.38, "optB88-vdW": 0.39, "RPBE": 0.43, "range": "0.05 eV, 13% of their mean size (0.01 eV without RPBE)"}, "reaction_energy_eV": {"rev-vdW-DF2": -0.07, "r²SCAN+rVV10": -0.08, "optB88-vdW": -0.07, "RPBE": -0.15, "range": "0.08 eV, of values near zero (0.01 eV without RPBE)", "signs": "agree"}, "rates": {"about": "By transition-state theory, at kT/h over the highest in free energy of the top and the two sides, with no tunnelling, diffusion or count of equivalent paths. Where two fragments meet, a constant is per site, and is to be multiplied by both coverages. The adsorbate's atoms vibrate harmonically on a rigid slab, with imaginary modes and those under 50 cm⁻¹ raised to that, which understates the entropy of what is loosely bound.", "°C": [200, 300, 400], "forward": {"rev-vdW-DF2_zero_point_change_to_the_top_eV": -0.02, "rev-vdW-DF2_prefactor_over_the_top_at_300_°C_per_s": "9.3e+12", "log10_rate_constant_per_s": {"rev-vdW-DF2": [9.1, 9.8, 10.3], "r²SCAN+rVV10": [9.1, 9.8, 10.3], "optB88-vdW": [9.0, 9.7, 10.2], "RPBE": [8.6, 9.4, 9.9], "range": [0.5, 0.4, 0.4], "range_without_RPBE": [0.1, 0.1, 0.1]}}, "backward": {"rev-vdW-DF2_zero_point_change_to_the_top_eV": -0.01, "rev-vdW-DF2_prefactor_over_the_top_at_300_°C_per_s": "3.5e+12", "log10_rate_constant_per_s": {"rev-vdW-DF2": [7.9, 8.7, 9.3], "r²SCAN+rVV10": [7.7, 8.6, 9.2], "optB88-vdW": [7.8, 8.6, 9.2], "RPBE": [6.5, 7.6, 8.3], "range": [1.4, 1.1, 1.0], "range_without_RPBE": [0.2, 0.1, 0.1]}}}, "in_rev-vdW-DF2": {"apart": {"MoOBr*": "Mo to 7 Mo; Br to 1 Mo; O to 2 Mo", "MoO*": "Mo to 7 Mo; O to 1 Mo", "Br*": "Br to 3 Mo"}, "along_the_path": {"before": {"eV_against_the_top_on_the_structures_mesh": -0.09, "parting_Mo1–Br2_Å": 3.41, "bonded": "Mo to 7 Mo; Br to 3 Mo; O to 2 Mo"}, "top": {"eV_against_the_top_on_the_structures_mesh": 0.0, "parting_Mo1–Br2_Å": 3.47, "bonded": "Mo to 7 Mo; Br to 3 Mo; O to 1 Mo"}, "after": {"eV_against_the_top_on_the_structures_mesh": -0.25, "parting_Mo1–Br2_Å": 3.51, "bonded": "Mo to 7 Mo; Br to 3 Mo; O to 1 Mo"}}, "at_the_top": {"bonds_to_the_slab_Å": {"Mo1–Mo(s)": [2.44, 2.59, 2.73, 2.85, 2.98, 3.0, 3.1], "Br2–Mo(s)": [2.67, 2.78, 2.95], "O3–Mo(s)": [1.97]}, "own_bonds_Å": {"Mo1–O3": 1.96}, "bader_charge_e": -1.2, "bader_charges_e": {"Mo1": 0.39, "Br2": -0.54, "O3": -1.05}, "work_function_eV": {"clean": 4.27, "with_it": 4.48}, "d_band_centre_of_the_bonded_atoms_when_clean_eV": -0.16, "largest_move_of_a_slab_atom_Å": 0.14, "wavenumbers_cm-1": "137i 44 63 117 132 143 202 389 548", "structure_Å": "Mo1 0.00 0.00 0.88; Br2 2.68 1.98 1.85; O3 -1.27 1.34 1.53; Mo(s) 0.07 0.09 -1.56; Mo(s) -2.51 0.58 -0.63; Mo(s) 1.75 2.04 -0.66; Mo(s) 0.95 -2.38 -0.68; Mo(s) -1.56 -1.91 0.08; Mo(s) -0.84 2.60 0.08; Mo(s) 2.60 -0.41 0.14; Mo(s) 3.49 3.94 0.06"}}, "run_times": ["a search for a fragment's poses with the learned potential PET-MAD (87 atoms): 513 s on 16 vCPUs (Intel Xeon).", "a search for a step's saddles with the learned potential PET-MAD (87 atoms): 518 s on 16 vCPUs (Intel Xeon).", "rev-vdW-DF2 search for a saddle and its ends in our DFT code, with the learned potential PET-MAD choosing the steps, 3 runs (87 atoms): 545 to 1,658 s each on 16 vCPUs (AMD EPYC, Intel Xeon).", "rev-vdW-DF2 relaxation of a slab in our DFT code (84 atoms): 71 s on 16 vCPUs (Intel Xeon).", "rev-vdW-DF2 single point on a slab in our DFT code, with a search for lower electronic states, 3 runs (84 to 87 atoms): 55 to 1,013 s each on 16 vCPUs (AMD EPYC, Intel Xeon).", "r²SCAN+rVV10 single point on a slab in our DFT code, with a search for lower electronic states, 2 runs (84 to 87 atoms): 183 to 311 s each on 16 vCPUs (AMD EPYC).", "optB88-vdW single point on a slab in our DFT code, with a search for lower electronic states, 2 runs (84 to 87 atoms): 79 to 81 s each on 16 vCPUs (AMD EPYC, Intel Xeon).", "RPBE single point on a slab in our DFT code, with a search for lower electronic states, 2 runs (84 to 87 atoms): 64 to 168 s each on 16 vCPUs (AMD EPYC, Intel Xeon).", "searches for saddles and their ends with a learned potential, and not DFT (87 atoms): 43 s on one shared H100.", "rev-vdW-DF2 force constants of an adsorbate by finite differences in our DFT code (87 atoms): 1,157 s on 16 vCPUs (AMD EPYC)."]}